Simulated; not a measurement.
{"step": "Si–H–Si → Si–Si + H on a nearby anion, in a cell of charge +1", "site": "a vacancy of O", "place": "5.4 Å into the amorphous SiO₂ from interface 1, amorphous HfO₂ under amorphous SiO₂", "stack": "amorphous HfO₂ on amorphous SiO₂", "series": ["the reactions of one O vacancy (at O168, a vacancy of O) in a stack of amorphous HfO₂ on amorphous SiO₂, by the reagent", "the step Si–H–Si → Si–Si + H on a nearby anion, in a cell of charge +1, at the O vacancy of amorphous SiO₂ in a stack of amorphous HfO₂ on amorphous SiO₂, by its depth at interface 1, amorphous HfO₂ under amorphous SiO₂"], "model": "The clean cell has 225 atoms and is 11.0 × 11.0 Å in the plane. It repeats 12 Å of amorphous HfO₂ and 12 Å of amorphous SiO₂, with no vacuum. The periodic stack has 12 Å of amorphous HfO₂ and 12 Å of amorphous SiO₂, with two abrupt interfaces and no hydrogen. Both glasses were melted and quenched together, with walls to keep their cations from mixing, on the learned potential NEP89, and then annealed on the learned potential PET-MAD, while a restraint kept the layers from polarising along the normal. This one was chosen from 12 that r²SCAN relaxed, by their energies, gaps, built-in fields and odd coordinations. r²SCAN aged it by keeping whichever of 441 local disturbances lowered it, and relaxed its atoms and its period at a fixed area. It is one model of many possible local structures.", "method": "Plane-wave PAW DFT in our DFT code, with waves that fade out about a cutoff of 510 eV and end at 561, the one k-point (¼, ¼, ¼) and 0.01 eV of Gaussian smearing. A model of springs sketched routes for this step, with its possible partners and the sides from which they meet. A learned potential followed those, and proposed 4 routes. The meta-GGA r²SCAN took a single point at each one's top, and relaxed the ends of each, with all atoms free in a fixed lattice. It ran a climbing-image nudged elastic band of five inner images on 2 of them, and the one with about the lowest top is given, with a preference for the named bonds and for low ends. The screened hybrid HSE06 then relaxed that route's ends and band again. The values in the double range-separated hybrid HISS are single points on HSE06's structures. A charge's periodic images are removed by this study's own solution of Komsa and Pasquarello's model for layered dielectrics. A band edge is the bulk's in the same functional, lined up by the potential in its layer. Every functional's start, top and end were solved with a search for lower electronic states. This is one step at one site of one model, and another mechanism can be lower. The energies have no vibrations, tunnelling or temperature.", "known_errors": "Against 10 measured activation energies of H₂'s reaction with dangling bonds and of the H's loss, with zero-point terms, HSE06 was 0.35 eV off on average (16% of their size). That missed our marks, but beat predicting no change between like cases. The others' mean misses were: HISS 0.36 eV (17%), r²SCAN 0.39 eV (18%). At the Si and Ge of a channel, its barriers counted from H₂ in the gas were on average 0.33 eV too low (21%), and its energies to free an H atom 0.48 eV too high (18%). Some of the measured barriers count from H₂ dissolved in the oxide, which could move that first error by 0.1 eV (6%) either way. Those are all in Si, SiGe, SiC or SiO₂, and no other material's, passivant's or step's energy was checked. In 162 cases drawn at random, a wider search from another seed found a top over 0.1 eV lower in r²SCAN for 11, by up to 1.05 eV (65% of its barrier). In 124 cases, VASP's r²SCAN barrier on the same structures differed by 0.01 eV on average (0.9%).", "conventions": "The reaction energy is the end's less the start's. Each is this route's own local minimum, with the reactants or the products side by side, and their lowest form can lie well under it. Atoms keep their numbers in the clean stack, but for added ones and the site's own H, which follow those, and z runs across the layers. Each near atom is given in one periodic image, so a bond may cross the cell's edge. An IAO charge is an atom's charge in our DFT code's intrinsic atomic orbitals. This thin cell's gap is wider than the bulk's, so it can hold a carrier on atoms that it would leave in a thick layer.", "bonds_in_HSE06": {"broken": ["Si121–H226", "Si139–H226"], "formed": ["Si121–Si139", "O182–H226"]}, "barrier_eV": {"HSE06": 2.09, "HISS": 2.3, "r²SCAN": 2.09}, "reverse_barrier_eV": {"HSE06": 2.32, "HISS": 2.45, "r²SCAN": 2.18}, "reaction_energy_eV": {"HSE06": -0.23, "HISS": -0.15, "r²SCAN": -0.09}, "agreement_of_the_functionals": {"spread_of_the_barrier": "0.21 eV, or 10% of HSE06's barrier", "all_give_the_reaction_energy_one_sign": true}, "paths": {"HSE06": {"distance_along_it_angstrom": [0.0, 0.27, 1.24, 1.94, 2.77, 3.49, 4.25], "uncorrected_energy_eV": [0.0, 0.01, 0.59, 2.09, 0.62, 0.06, -0.23], "lengths_angstrom": {"Si121–Si139": [2.96, 2.96, 2.87, 2.57, 2.35, 2.33, 2.32], "Si121–H226": [1.57, 1.56, 1.57, 1.62, 2.14, 2.31, 2.37], "Si139–H226": [1.57, 1.56, 1.56, 1.86, 2.47, 2.93, 3.31], "O182–H226": [2.48, 2.46, 2.01, 1.31, 0.97, 0.98, 1.01]}}, "r²SCAN": {"distance_along_it_angstrom": [0.0, 0.7, 1.36, 2.05, 2.83, 3.57, 4.27], "uncorrected_energy_eV": [0.0, 0.09, 0.66, 2.09, 0.76, 0.16, -0.1], "lengths_angstrom": {"Si121–Si139": [2.96, 2.99, 2.85, 2.56, 2.36, 2.32, 2.32], "Si121–H226": [1.56, 1.56, 1.57, 1.62, 2.12, 2.32, 2.38], "Si139–H226": [1.56, 1.55, 1.56, 1.87, 2.47, 2.96, 3.31], "O182–H226": [2.48, 2.37, 1.98, 1.31, 0.97, 0.99, 1.01]}}}, "hydrogen's_vibrations_in_r²SCAN": {"moving_atoms_with_all_others_held": ["H226"], "harmonic_modes_per_cm": {"start": [705, 1192, 2277], "top": ["1210i", 825, 1901], "end": [806, 1288, 2715]}, "zero_point_energy_to_add_eV": {"barrier": {"H": -0.09, "D": -0.063}, "reverse_barrier": {"H": -0.129, "D": -0.091}, "reaction_energy": {"H": 0.039, "D": 0.028}}}, "rates": {"about": "Estimates as (kT/h) exp(−barrier/kT), with any zero-point term above, and with no entropy or tunnelling. They are for atoms that already lie as at that end, so the supply of a reactant isn't in them. A barrier under 0.15 eV has none, nor has a path with no top between its ends, or an end that is held or that lies over a dip. The isotope ratio is from the harmonic partition functions of the modes above. An error of 0.1 eV is a factor of 18 at 125 °C, and of 6 at 400 °C.", "forward at 125 °C": {"log10_per_second": {"HSE06": -12.4, "HISS": -15.1, "r²SCAN": -12.4}, "spread_in_decades": 2.7, "rate_over_that_with_D_for_every_moving_H": 2.3}, "forward at 400 °C": {"log10_per_second": {"HSE06": -1.8, "HISS": -3.4, "r²SCAN": -1.8}, "spread_in_decades": 1.6, "rate_over_that_with_D_for_every_moving_H": 1.7}, "reverse at 125 °C": {"log10_per_second": {"HSE06": -14.8, "HISS": -16.5, "r²SCAN": -13.0}, "spread_in_decades": 3.5, "rate_over_that_with_D_for_every_moving_H": 3.1}, "reverse at 400 °C": {"log10_per_second": {"HSE06": -3.3, "HISS": -4.2, "r²SCAN": -2.2}, "spread_in_decades": 2.0, "rate_over_that_with_D_for_every_moving_H": 2.0}}, "electrons_in_HSE06": {"gap of amorphous HfO₂, eV": 5.55, "start": {"iao_charges": {"H226": -0.24, "Si121": 1.75, "Si139": 1.78, "O182": -0.9}, "localised orbitals over the valence edge of amorphous HfO₂": [{"eV": 5.75, "spin": "both", "filling": 0.0, "largest_shares": {"H226": 0.25, "Si121": 0.17, "Si139": 0.17, "O93": 0.05}}]}, "top": {"iao_charges": {"H226": 0.22, "Si121": 1.54, "Si139": 1.5, "O182": -0.84}, "localised orbitals over the valence edge of amorphous HfO₂": [{"eV": 4.59, "spin": "both", "filling": 0.0, "largest_shares": {"H226": 0.28, "Si121": 0.23, "Si139": 0.1, "O182": 0.1}}]}, "end": {"iao_charges": {"H226": 0.42, "Si121": 1.34, "Si139": 1.44, "O182": -0.77}}}, "ends_in_HSE06": {"start": [{"atom": "H226", "bonds_angstrom": {"Si121": 1.567, "Si139": 1.568}, "bond_angles_degrees": [141.1]}, {"atom": "Si121", "bonds_angstrom": {"H226": 1.567, "O182": 1.571, "O165": 1.578, "O93": 1.588}, "bond_angles_degrees": [94.0, 104.4, 111.2, 112.7, 113.4, 118.9]}, {"atom": "Si139", "bonds_angstrom": {"H226": 1.568, "O156": 1.575, "O217": 1.576, "O51": 1.58}, "bond_angles_degrees": [97.5, 99.4, 106.4, 114.5, 114.8, 119.9]}, {"atom": "O182", "bonds_angstrom": {"Si121": 1.571, "Si155": 1.637}, "bond_angles_degrees": [130.3]}], "end": [{"atom": "H226", "bonds_angstrom": {"O182": 1.007}}, {"atom": "Si121", "bonds_angstrom": {"O165": 1.601, "O93": 1.609, "O182": 1.756, "Si139": 2.322}, "bond_angles_degrees": [100.3, 100.9, 106.1, 107.7, 116.8, 121.8]}, {"atom": "Si139", "bonds_angstrom": {"O156": 1.605, "O217": 1.619, "O51": 1.62, "Si121": 2.322}, "bond_angles_degrees": [92.4, 107.5, 107.7, 113.9, 114.9, 119.7]}, {"atom": "O182", "bonds_angstrom": {"H226": 1.007, "Si155": 1.722, "Si121": 1.756}, "bond_angles_degrees": [115.3, 116.4, 125.5]}]}, "near_atoms_in_HSE06_angstrom": {"start": {"H226": [-0.5, -0.93, 0.93], "O182": [1.3, 0.64, 0.26], "Si121": [0.78, -0.21, 1.47], "Si139": [-1.93, -0.61, 0.36], "O217": [-1.87, 0.95, 0.52], "O51": [-1.93, -1.11, -1.14], "Si155": [2.27, 0.23, -0.99], "O196": [1.7, -1.25, -1.4], "O93": [1.53, -1.57, 1.82], "O165": [0.46, 0.65, 2.75], "O52": [-0.39, 2.95, -0.38], "Si151": [-1.89, 2.41, -0.22], "O111": [-0.21, -3.13, 0.8], "O192": [2.1, 1.3, -2.14], "O156": [-2.8, -1.48, 1.34], "O200": [3.77, 0.3, -0.37], "Si123": [1.02, -3.12, 1.86], "Si129": [-3.04, -1.26, -2.35], "Si143": [1.55, 0.89, 3.95], "Si140": [0.27, 4.39, -0.73], "Si147": [-2.76, -2.76, 2.37], "O87": [-1.67, -2.31, 3.49], "O174": [3.74, 2.26, 1.49], "O57": [2.93, 0.15, 3.59], "O90": [1.88, 4.26, -0.94], "Si152": [4.61, 1.08, 0.78], "O116": [-4.27, -2.06, -1.69]}, "top, those over 0.1 Å from the start": {"H226": [0.0, 0.0, 0.0], "O182": [1.17, 0.57, 0.18], "Si121": [0.57, -0.24, 1.49], "Si139": [-1.72, -0.58, 0.38], "O217": [-2.04, 0.98, 0.36], "O51": [-1.83, -1.22, -1.09], "O93": [1.39, -1.53, 1.9], "O165": [0.44, 0.76, 2.71], "O156": [-2.61, -1.4, 1.41], "Si129": [-2.96, -1.25, -2.27]}, "end, those over 0.1 Å from the start": {"H226": [0.67, 1.62, 0.01], "O182": [1.14, 0.75, 0.19], "Si121": [0.38, -0.27, 1.4], "Si139": [-1.69, -0.65, 0.43], "O217": [-2.01, 0.93, 0.33], "O51": [-1.78, -1.26, -1.07], "O93": [1.42, -1.47, 1.68], "O165": [0.42, 0.71, 2.66], "O52": [-0.34, 2.89, -0.32], "O200": [3.68, 0.31, -0.29], "Si129": [-2.92, -1.26, -2.23]}}, "other_routes_in_r²SCAN": ["Its top lies 0.03 eV over the given one's."], "run_times": ["r²SCAN relaxation in our DFT code (225 atoms): 109 s on 16 vCPUs (AMD EPYC).", "r²SCAN single point with a search for lower states in our DFT code, 4 runs (225 atoms): 203 to 517 s each on 16 vCPUs (AMD EPYC, Intel Xeon, Intel Xeon 6975P-C).", "sketches of the reaction's routes from a model of springs: 4 s on 2 vCPUs (AMD EPYC).", "searches for saddles and their ends with a learned potential, and not DFT (225 atoms): 8 s on one shared H100.", "r²SCAN single point in our DFT code, 4 runs (225 atoms): 54 to 111 s each on 16 vCPUs (AMD EPYC, Intel Xeon, Intel Xeon 6975P-C, Intel Xeon Platinum 8488C).", "r²SCAN relaxation of a reaction's end in our DFT code, 8 runs (225 atoms): 96 to 370 s each on 16 vCPUs (AMD EPYC 9R45, Intel Xeon, Intel Xeon 6975P-C).", "r²SCAN elastic band in our DFT code, 2 runs (225 atoms): 743 to 1,229 s each on 16 vCPUs (AMD EPYC, AMD EPYC 9R45).", "HSE06 relaxation in our DFT code (225 atoms): 633 s on 16 vCPUs (AMD EPYC).", "HSE06 single point with a search for lower states in our DFT code (225 atoms): 48 s on one H200.", "HSE06 relaxation of a reaction's end in our DFT code, 2 runs (225 atoms): 466 to 525 s each on 16 vCPUs (AMD EPYC).", "HSE06 elastic band in our DFT code (225 atoms): 3,972 s on 32 vCPUs (Intel Xeon).", "HSE06 single point with a search for lower states in our DFT code, 3 runs (225 atoms): 984 to 1,907 s each on 32 vCPUs (AMD EPYC, AMD EPYC 9755, Intel Xeon).", "HISS single point with a search for lower states in our DFT code, 3 runs (225 atoms): 1,912 to 2,625 s each on 32 vCPUs (AMD EPYC 9755).", "HISS single point with a search for lower states in our DFT code (225 atoms): 75 s on one H200.", "r²SCAN displacements of hydrogen in our DFT code, 3 runs (225 atoms): 294 to 414 s each on 16 vCPUs (AMD EPYC 9755, Intel Xeon 6975P-C)."]}